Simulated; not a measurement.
{"reaction": "SnCpMe3 → SnMe3 + Cp", "what": "Loss of Cp from (cyclopentadienyl)trimethyltin as a radical, in the gas", "ligands": {"Cp": "cyclopentadienyl", "Me": "methyl"}, "about": "Each species is calculated as one uncharged molecule in vacuum, in its lowest form found, whatever its form in a real solid, liquid or vapour. Molecules are chosen to fill series, and some have never been made.", "series": ["Loss of Cp from MCpMe3 as a radical, in the gas", "Loss of X from SnMe3X as a radical, in the gas"], "method": {"program": "The DFT code, in Gaussian basis sets, with all electrons and scalar relativity (X2C).", "structures": "Shapes, conformers and spins were searched with the learned potential OrbMol-v2. The lowest few of each spin were then relaxed in PBE0-D3(BJ), which also gave the harmonic vibrations. That used x2c-TZVPPall on C and H, and the energies' basis on other atoms.", "energies": "Single points on those structures, each with a search for lower electronic states, in x2c-TZVPPall (quadruple zeta from K on) with added diffuse functions, and with no counterpoise correction. Open shells are unrestricted, and so is a singlet where that lowers it. Each species has the spin that is lowest in ωB97M-V, which is the main method. ωB97M(2) is a double hybrid.", "CCSD(T)": "On restricted Hartree–Fock orbitals, in x2c-TZVPPall, plus MP2's change on going to x2c-QZVPPall with added diffuse functions. Hf to Hg instead have cc-pwCVTZ-PP and cc-pwCVQZ-PP, with core potentials. The valence is correlated, with any shells just under it, and the rest is frozen. It isn't extrapolated to a complete basis.", "thermal_terms": "An ideal gas at 1 bar, of rigid rotors with PBE0-D3(BJ)'s unscaled harmonic vibrations. The entropy of modes under about 100 cm⁻¹ is damped by Grimme's formula. Only one conformer counts, so entropies and free energies of floppy molecules are rough. All the methods share these terms, and the spin–orbit shift.", "charges_and_bond_orders": "Intrinsic charges and spin populations come from the DFT code's own form of intrinsic atomic orbitals, and bond orders are Wiberg–Mayer indices in similar orbitals.", "spin_orbit_coupling": "Its shift is that of self-consistent two-component PBE0, in a triple-zeta basis with spin–orbit core potentials on heavy atoms. A light degenerate radical has its first-order lowering instead, and a free F, Cl or Br atom has its hydride's shift plus that lowering (an atom's from the DFT code's built-in PBE atom)."}, "check_against_measurements": "This reaction counts as unchecked, as the check had too few cases like it. On 36 measured main-group bond enthalpies (nearly all to H, halogens or alkyls, and none of them to Ga or In), ωB97M-V is off by a mean of 10 kJ/mol (3.1%), and passes the marks that were set beforehand.", "check_of_the_search": "Of 139 random reactions that were searched again, with 2.5 times the effort and other random starts, 0 of 263 species and 2 of 32 saddles came out over 4 kJ/mol lower. The largest fall in a barrier was 41 kJ/mol (13%). The reaction enthalpies moved by a mean of 0.1 kJ/mol (0.04%). That leaves out 1 whose repeat hadn't ended.", "products_less_reactants": {"enthalpy_at_298_K_kJ_per_mol": {"ωB97M-V": 240.2, "PBE0-D3(BJ)": 236.3, "r²SCAN-D4": 222.8, "ωB97M(2)": 250.2, "CCSD(T)": 248.5}, "agreement": "The 5 values agree on its sign. They span 27 kJ/mol, or 11% of ωB97M-V's.", "its_parts_kJ_per_mol": {"ωB97M-V electronic energy": 253.6, "spin–orbit shift": -0.2, "PBE0-D3(BJ) zero-point energy": -15.6, "heating to 298 K": 2.5}, "PBE0-D3(BJ)_entropy_at_298_K_J_per_mol_K": 186, "ωB97M-V_Gibbs_energy_at_1_bar_kJ_per_mol": {"298 K": 185, "500 K": 146, "700 K": 108}, "D3(BJ)_dispersion's_part_of_PBE0's_value_kJ_per_mol": 18.6}, "the_broken_bond_in_PBE0-D3(BJ)": {"ligand": "Cp", "binds": "by 1 of its 5 possible donor atoms", "distances_Å": {"Sn–C": [2.227, 2.905, 2.911, 3.623, 3.627]}, "sum_of_those_bonds'_orders": 0.82, "relaxed_force_constant_N_per_m": 148, "ligand's_intrinsic_charge_e": -0.39, "ligand's_Bader_charge_e": -0.47, "electronic_energy_to_part_the_unrelaxed_fragments_kJ_per_mol": 289, "their_relaxation_afterwards_kJ_per_mol": {"the rest": -5, "the ligand": -35}}, "ceilings_on_the_rate": {"method": "A rough ceiling, as no path was searched: the equilibrium constant, times the rate at which the two products would rejoin if every collision of hard spheres 5 Å across did so, and at most kT/h. A barrier to rejoining, a change of spin or the need to line up makes the real rate lower, perhaps by powers of ten. It's the forward rate alone, in the high-pressure limit, so a small molecule at a reactor's pressure can be far slower, and a surface far faster. The rates aren't checked against measurements, and an error of 10 kJ/mol changes one 8-fold at 300 °C. The methods share their entropies, whose error can be tenfold too, and isn't in the spread.", "200 °C": {"log10_of_the_rate_per_s": {"PBE0-D3(BJ)": -6.5, "r²SCAN-D4": -5.0, "ωB97M(2)": -8.1, "CCSD(T)": -7.9}, "spread_across_methods_in_powers_of_ten": 3.0, "in_ωB97M-V": {"set_by": "the products' parting", "ΔH_kJ_per_mol": 239, "log10_of_the_prefactor_of_exp(−ΔH/RT)_per_s": 19.5}}, "300 °C": {"log10_of_the_rate_per_s": {"PBE0-D3(BJ)": -2.0, "r²SCAN-D4": -0.8, "ωB97M(2)": -3.2, "CCSD(T)": -3.1}, "spread_across_methods_in_powers_of_ten": 2.5, "in_ωB97M-V": {"set_by": "the products' parting", "ΔH_kJ_per_mol": 239, "log10_of_the_prefactor_of_exp(−ΔH/RT)_per_s": 19.4}}, "400 °C": {"log10_of_the_rate_per_s": {"PBE0-D3(BJ)": 1.2, "r²SCAN-D4": 2.2, "ωB97M(2)": 0.1, "CCSD(T)": 0.3}, "spread_across_methods_in_powers_of_ten": 2.1, "in_ωB97M-V": {"set_by": "the products' parting", "ΔH_kJ_per_mol": 238, "log10_of_the_prefactor_of_exp(−ΔH/RT)_per_s": 19.3}}}, "species": [{"species": "SnCpMe3", "name": "(cyclopentadienyl)trimethyltin", "formula": "C8H14Sn", "spin": "singlet", "starts_relaxed": {"by the learned potential": 32, "by DFT, until clearly higher": 1}, "in_PBE0-D3(BJ)": {"bonds_to_the_centre": [{"ligand": "Cp", "count": 1, "binds": "by 1 of its 5 possible donor atoms", "distances_Å": {"Sn–C": [2.227, 2.905, 2.911, 3.623, 3.627]}, "sum_of_those_bonds'_orders": 0.82, "relaxed_force_constant_N_per_m": 148, "ligand's_intrinsic_charge_e": -0.39}, {"ligand": "Me", "count": 2, "distances_Å": {"Sn–C": 2.148}, "bond_order": 0.87, "relaxed_force_constant_N_per_m": 210, "ligand's_intrinsic_charge_e": -0.28}, {"ligand": "Me", "count": 1, "distances_Å": {"Sn–C": 2.134}, "bond_order": 0.9, "relaxed_force_constant_N_per_m": 219, "ligand's_intrinsic_charge_e": -0.26}], "angles_degrees": {"C–Sn–C": [110, 112], "C–Sn–Cp": [107, 108]}, "centre's_charge_e": {"intrinsic": 1.22, "Bader": 1.61}, "dipole_moment_D": 1.78, "highest_filled_level_eV": -6.08, "orbital_gap_eV": 5.66, "zero_point_energy_kJ_per_mol": 501.2, "entropy_at_298_K_J_per_mol_K": 473, "strongest_harmonic_infrared_bands_[cm⁻¹,km/mol]": [[663, 35], [711, 42], [767, 108], [780, 151], [886, 118]], "atoms_Å": "Sn 0.000 0.000 0.000; C 3.002 -1.405 -1.464; C 2.277 -0.294 -1.779; C 0.876 -0.685 -1.929; C 0.868 -2.138 -1.776; C 2.131 -2.545 -1.463; H 4.058 -1.428 -1.234; H 2.649 0.715 -1.880; H 0.250 -0.208 -2.681; H -0.009 -2.762 -1.874; H 2.431 -3.558 -1.235; C -0.050 2.146 -0.079; H 0.965 2.539 -0.142; H -0.524 2.544 0.819; H -0.614 2.482 -0.949; C -1.999 -0.780 0.092; H -2.527 -0.357 0.947; H -1.969 -1.864 0.197; H -2.546 -0.527 -0.816; C 1.227 -0.725 1.588; H 0.635 -0.841 2.496; H 1.639 -1.691 1.299; H 2.045 -0.032 1.777"}}, {"species": "SnMe3", "name": "trimethyltin", "formula": "C3H9Sn", "spin": "doublet", "⟨S²⟩_in_ωB97M-V": 0.752, "starts_relaxed": {"by the learned potential": 16, "by DFT, until clearly higher": 1}, "in_PBE0-D3(BJ)": {"bonds_to_the_centre": [{"ligand": "Me", "count": 3, "distances_Å": {"Sn–C": 2.164}, "bond_order": 0.91, "relaxed_force_constant_N_per_m": 194, "ligand's_intrinsic_charge_e": -0.28}], "angles_degrees": {"C–Sn–C": [108]}, "centre's_charge_e": {"intrinsic": 0.84, "Bader": 1.14}, "centre's_intrinsic_spin_population": 0.81, "dipole_moment_D": 0.38, "highest_filled_level_eV": -5.3, "orbital_gap_eV": 2.93, "zero_point_energy_kJ_per_mol": 280.2, "entropy_at_298_K_J_per_mol_K": 373, "strongest_harmonic_infrared_bands_[cm⁻¹,km/mol]": [[513, 70], [776, 134], [3052, 39], [3145, 23], [3166, 16]], "atoms_Å": "Sn 0.000 0.000 0.000; C 1.465 -0.328 1.559; H 2.473 -0.183 1.174; H 1.284 0.391 2.361; H 1.377 -1.337 1.961; C -1.965 -0.223 0.880; H -2.063 0.494 1.698; H -2.096 -1.230 1.273; H -2.740 -0.026 0.140; C 0.196 2.050 -0.667; H -0.552 2.279 -1.426; H 0.046 2.709 0.191; H 1.188 2.225 -1.080"}}, {"species": "Cp", "name": "cyclopentadienyl radical", "formula": "C5H5", "smiles": "[CH]1C=CC=C1", "spin": "doublet", "⟨S²⟩_in_ωB97M-V": 0.767}], "run_times": ["search over shapes, conformers and spins, with the learned potential OrbMol-v2, 3 runs (10 to 23 atoms): 20 to 202 s each on 4 vCPUs (AMD EPYC).", "PBE0-D3(BJ) relaxations and vibrations, in the DFT code (23 atoms): 274 s on 8 vCPUs (AMD EPYC).", "single points in four functionals, with PBE0's charges and bond orders, in the DFT code (23 atoms): 145 s on 8 vCPUs (AMD EPYC).", "PBE0-D3(BJ) relaxations and vibrations, in the DFT code, 2 runs (10 to 13 atoms): 28 to 248 s each on 4 vCPUs (AMD EPYC).", "single points in four functionals, with PBE0's charges and bond orders, in the DFT code, 2 runs (10 to 13 atoms): 54 to 102 s each on 4 vCPUs (AMD EPYC).", "PBE0 single points without and with spin–orbit coupling, in the DFT code (23 atoms): 15 s on 8 vCPUs (AMD EPYC).", "CCSD(T) in a triple-zeta basis, and MP2 in a quadruple-zeta one, in the DFT code (23 atoms): 751 s on 32 vCPUs (Intel Xeon).", "PBE0 single points without and with spin–orbit coupling, in the DFT code, 2 runs (10 to 13 atoms): 14 to 35 s each on 4 vCPUs (AMD EPYC).", "CCSD(T) in a triple-zeta basis, and MP2 in a quadruple-zeta one, in the DFT code (13 atoms): 183 s on 16 vCPUs (AMD EPYC).", "CCSD(T) in a triple-zeta basis, and MP2 in a quadruple-zeta one, in the DFT code (10 atoms): 66 s on 8 vCPUs (AMD EPYC).", "PBE0-D3(BJ) single points of the two unrelaxed fragments, in the DFT code (13 atoms): 9 s on 8 vCPUs (AMD EPYC)."]}